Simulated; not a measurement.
{"material": "amorphous SiO₂/largely crystalline HfO₂ with an oxide layer of 50% Ba and 50% In, at 3.6×10¹⁴ cations/cm²", "family": "thinner and thicker dipole layers between amorphous silica and largely crystalline hafnia", "design": {"dopant": "Ba", "codopant": "In", "share": 50, "cations": 4}, "added_cations_1e14_per_cm2": {"Ba": 1.81, "In": 1.81}, "method": "Learned potentials made this structure. NEP89 quenched the two films, and PET-MAD relaxed them, and then, with every mass set to 25 u, melted the middle of the stack at 5000 K, held it at 3200 K for 4.5 ps, cooled it to 1400 K in 9 ps and then to 100 K, and relaxed it. r²SCAN at 500 eV (PAW, Γ point, dipole correction) then relaxed it for up to 12 steps, towards 0.12 eV/Å. Atoms tagged 0 stayed where the potentials put them, and those tagged 2 moved as one body. The undoped stacks' and crystalline oxides' values were calculated beforehand in the DFT code, with the same PAW files. A threshold shift is the vacuum step of a blank, which is the same stack with a layer of HfO₂, less this stack's. The blank's layer has as many cations as this one. What HSE06 adds to the blank is taken from a blank with eight. No cell was tested for whether bonds still join the silica to the hafnia.", "check_against_measurements": "At this dose the method failed its check. With La, Al and Y, mean shifts from the blank were 0.165 V off, where predicting no shift gives 0.166, though the three came out in the measured order. From the stack with no layer, which wasn't the check's zero, they were 0.05 V off. The measured values were interpolated or scaled from other doses, and the other elements and quantities are unchecked at this one. No measured shift was compared for Ba. No measured shift was compared for In.", "limits": "There is no silicon channel, gate metal or fixed charge, and the layer was put at the interface by hand. The potentials have no explicit long-range electrostatics. PET-MAD's energies favour large dipoles more than r²SCAN's do, so it probably exaggerates differences between layers. The slab's free faces can set its gap. The melt's height is fixed by an assumed volume for each oxide, which the added thickness mostly repeats.", "note": "This is one small glass. Its step scatters from glass to glass by 0.6 to 1.2 V, depending on the layer, so only the mean of many is a prediction. A state's shares are as the DFT code divides it among the atoms, and another division would give other shares.", "zero_of_the_shifts": "The blank only adds HfO₂ to HfO₂, which should shift nothing, yet its vacuum step lies 0.21 ± 0.05 V from that of the stack with no layer, for an unknown cause. So the zero of these shifts is unsure by about that much, and those from the blank were mostly more negative than the measured ones.", "threshold_shift_of_all_cells_V": {"mean": -0.468, "standard_error": 0.082, "cells": 128, "mean_from_the_stack_with_no_layer": -0.255}, "r2SCAN": {"vacuum_step_hafnia_less_silica_eV": -1.739, "slab_gap_eV": 3.544, "highest_filled_state_shares": {"O": 0.94, "Si": 0.05, "Hf": 0.0, "Ba": 0.01, "In": 0.0}, "lowest_empty_state_shares": {"O": 0.52, "Si": 0.01, "Hf": 0.31, "Ba": 0.02, "In": 0.14}, "threshold_shift_V": -0.103, "largest_force_left_eV_per_angstrom": 0.077, "dopants": {"Ba": {"effective_coordination_number": 5.52, "oxygen_bond_angstrom": 2.704, "share_of_its_oxygens_on_Si": 0.75, "share_of_its_oxygens_on_Hf": 0.5}, "In": {"effective_coordination_number": 5.53, "oxygen_bond_angstrom": 2.178, "share_of_its_oxygens_on_Si": 0.42, "share_of_its_oxygens_on_Hf": 0.75}}, "Si_O_Si_bridges": 44, "oxygens_on_one_Si": 8, "O_O_bonds": 0}, "structure_from_the_learned_potentials": {"cell_angstrom": [10.5, 10.5, 28.0], "elements": "O Si O Si O O O Si Si Si Si O O O O O O O Si O O O O O O O O Si Si O O O Si Si Si Si O O O O O Si O Si Si O O Si O O O Si Si Si O O Si O O O O O O O O O O Si Si O O Si O O O Hf Hf O O O O Hf Hf O O Hf O O O Hf Hf O Hf O O O O O O Hf Hf Hf O Hf Hf O O O O O O O O O Hf Hf Hf O O O O Hf Hf O O O Hf O O Hf O Hf Hf O Hf O O O O Hf O O O O O O O Ba O Ba In In O", "tags": "000111001000100001110011001000101100001100001110000111111100111110111110122111221122221221111121112222111211111111122221222222111121212122122222111111111", "positions_angstrom": [[5.39, 8.342, 5.897], [2.246, 3.444, 5.981], [2.34, 6.485, 7.965], [3.556, 9.0, 10.98], [9.11, 5.154, 10.772], [7.632, 4.205, 15.279], [1.194, 2.421, 5.263], [0.856, 8.887, 6.479], [7.769, 4.438, 10.178], [4.861, 2.137, 6.595], [2.404, 6.354, 6.336], [0.125, 1.775, 7.588], [9.494, 9.723, 10.645], [1.341, 10.381, 6.042], [5.27, 7.155, 8.213], [6.27, 3.005, 6.607], [5.158, 4.375, 8.456], [3.228, 3.732, 9.92], [2.146, 1.143, 11.064], [5.036, 8.746, 10.356], [3.773, 2.955, 5.688], [7.704, 4.504, 8.491], [7.895, 1.138, 15.084], [4.091, 4.508, 12.233], [3.962, 6.274, 5.967], [1.108, 8.76, 8.077], [2.481, 8.087, 10.163], [6.443, 4.4, 7.46], [5.823, 9.786, 6.511], [7.312, 9.922, 5.922], [7.241, 0.428, 10.178], [1.628, 7.661, 5.741], [5.414, 5.515, 12.077], [7.614, 5.577, 14.418], [0.986, 2.712, 8.568], [5.941, 8.342, 9.068], [6.418, 5.698, 6.468], [5.719, 9.681, 8.139], [3.314, 0.115, 10.667], [10.463, 8.952, 13.107], [4.353, 1.982, 8.147], [0.433, 1.247, 6.085], [5.031, 0.62, 6.037], [8.786, 10.09, 6.475], [10.114, 10.155, 12.081], [5.412, 2.371, 10.47], [3.214, 8.961, 12.592], [1.553, 7.498, 8.978], [9.752, 8.802, 6.212], [9.444, 0.815, 5.623], [1.853, 4.984, 5.646], [2.798, 3.93, 11.468], [0.167, 5.113, 10.301], [6.797, 1.72, 11.029], [1.073, 0.314, 11.936], [2.502, 2.421, 12.027], [7.8, 0.45, 13.619], [7.885, 2.903, 10.753], [0.121, 3.906, 9.216], [8.699, 10.322, 8.09], [7.521, 8.37, 9.46], [6.428, 5.088, 10.836], [6.342, 5.383, 13.432], [0.415, 6.585, 9.673], [1.467, 1.7, 9.721], [2.088, 3.343, 7.58], [1.354, 4.754, 11.416], [8.267, 9.841, 9.575], [4.566, 3.108, 9.28], [9.241, 0.814, 12.852], [7.699, 9.354, 13.725], [5.295, 6.881, 6.611], [6.259, 9.236, 17.084], [7.73, 0.535, 22.733], [7.402, 9.285, 20.919], [4.535, 5.883, 18.567], [1.898, 9.129, 14.137], [0.862, 7.461, 18.978], [10.171, 0.54, 22.682], [4.873, 9.292, 20.723], [3.412, 4.082, 18.997], [2.021, 4.073, 17.558], [1.04, 4.035, 21.208], [2.479, 4.034, 22.734], [4.92, 7.54, 22.681], [8.876, 5.785, 22.308], [8.458, 2.817, 17.634], [7.73, 4.035, 22.737], [2.153, 2.285, 20.92], [9.962, 2.103, 18.64], [7.404, 7.418, 17.434], [0.634, 2.372, 16.97], [6.975, 4.068, 17.2], [3.585, 7.754, 18.308], [2.48, 0.534, 22.734], [8.888, 0.35, 18.297], [9.079, 5.874, 13.823], [3.149, 2.469, 17.049], [7.402, 2.286, 20.921], [3.624, 5.784, 22.309], [3.625, 9.284, 22.308], [6.29, 4.037, 21.209], [1.809, 0.374, 15.066], [10.016, 5.934, 18.656], [10.061, 9.183, 18.459], [2.152, 9.285, 20.92], [3.611, 0.307, 18.178], [6.036, 7.508, 19.094], [8.787, 7.636, 18.977], [0.533, 4.021, 19.07], [0.857, 7.656, 15.1], [5.964, 4.006, 19.043], [5.867, 2.311, 16.999], [9.039, 8.54, 16.693], [4.611, 2.258, 18.562], [1.039, 0.535, 21.209], [8.876, 2.286, 22.31], [10.171, 4.04, 22.678], [10.125, 2.292, 20.724], [8.347, 5.532, 17.686], [7.731, 7.535, 22.734], [1.04, 7.535, 21.206], [8.875, 9.285, 22.309], [2.48, 7.534, 22.732], [10.124, 9.294, 20.722], [10.123, 5.794, 20.723], [4.891, 9.296, 18.606], [1.185, 9.309, 17.233], [5.991, 0.606, 19.088], [1.998, 7.405, 16.834], [2.152, 5.784, 20.92], [1.957, 0.716, 17.026], [6.289, 7.535, 21.208], [0.848, 0.596, 19.015], [6.289, 0.535, 21.208], [3.17, 5.632, 16.977], [7.402, 5.784, 20.922], [10.171, 7.54, 22.679], [0.675, 5.645, 17.021], [3.625, 2.284, 22.31], [4.875, 2.291, 20.726], [4.92, 4.039, 22.681], [4.921, 0.537, 22.68], [4.873, 5.794, 20.724], [7.387, 6.944, 15.336], [6.727, 1.23, 12.603], [3.197, 8.38, 15.494], [5.371, 8.197, 14.102], [5.874, 5.857, 17.111], [9.83, 3.022, 14.614], [9.293, 7.912, 14.616], [7.238, 0.685, 17.065], [4.858, 6.964, 12.053]]}, "structure_after_r2SCAN": {"cell_angstrom": [10.5, 10.5, 28.0], "elements": "O Si O Si O O O Si Si Si Si O O O O O O O Si O O O O O O O O Si Si O O O Si Si Si Si O O O O O Si O Si Si O O Si O O O Si Si Si O O Si O O O O O O O O O O Si Si O O Si O O O Hf Hf O O O O Hf Hf O O Hf O O O Hf Hf O Hf O O O O O O Hf Hf Hf O Hf Hf O O O O O O O O O Hf Hf Hf O O O O Hf Hf O O O Hf O O Hf O Hf Hf O Hf O O O O Hf O O O O O O O Ba O Ba In In O", "tags": "000111001000100001110011001000101100001100001110000111111100111110111110122111221122221221111121112222111211111111122221222222111121212122122222111111111", "positions_angstrom": [[5.39, 8.342, 5.897], [2.246, 3.444, 5.981], [2.34, 6.485, 7.965], [3.577, 8.986, 10.945], [9.081, 5.162, 10.745], [7.494, 4.084, 15.011], [1.194, 2.421, 5.263], [0.856, 8.887, 6.479], [7.743, 4.437, 10.164], [4.861, 2.137, 6.595], [2.404, 6.354, 6.336], [0.125, 1.775, 7.588], [9.501, 9.687, 10.554], [1.341, 10.381, 6.042], [5.27, 7.155, 8.213], [6.27, 3.005, 6.607], [5.158, 4.375, 8.456], [3.196, 3.725, 9.9], [2.137, 1.1, 11.029], [5.081, 8.776, 10.371], [3.773, 2.955, 5.688], [7.704, 4.504, 8.491], [7.847, 1.015, 14.96], [4.045, 4.421, 12.219], [3.962, 6.274, 5.967], [1.108, 8.76, 8.077], [2.5, 8.09, 10.132], [6.443, 4.4, 7.46], [5.823, 9.786, 6.511], [7.312, 9.922, 5.922], [7.237, 0.432, 10.144], [1.628, 7.661, 5.741], [5.288, 5.489, 11.946], [7.527, 5.494, 14.216], [0.986, 2.712, 8.568], [5.941, 8.342, 9.068], [6.418, 5.698, 6.468], [5.719, 9.681, 8.139], [3.326, 0.103, 10.633], [10.4, 8.869, 12.968], [4.353, 1.982, 8.147], [0.433, 1.247, 6.085], [5.031, 0.62, 6.037], [8.786, 10.09, 6.475], [10.09, 10.11, 11.987], [5.384, 2.378, 10.456], [3.215, 8.966, 12.544], [1.553, 7.498, 8.978], [9.752, 8.802, 6.212], [9.444, 0.815, 5.623], [1.853, 4.984, 5.646], [2.745, 3.884, 11.444], [0.142, 5.114, 10.295], [6.766, 1.715, 10.987], [1.053, 0.256, 11.869], [2.457, 2.377, 12.003], [7.737, 0.355, 13.49], [7.859, 2.908, 10.757], [0.121, 3.906, 9.216], [8.699, 10.322, 8.09], [7.518, 8.352, 9.442], [6.379, 5.082, 10.774], [6.203, 5.467, 13.302], [0.42, 6.588, 9.688], [1.467, 1.683, 9.698], [2.088, 3.343, 7.58], [1.311, 4.721, 11.419], [8.243, 9.828, 9.544], [4.546, 3.113, 9.268], [9.186, 0.746, 12.745], [7.625, 9.259, 13.529], [5.295, 6.881, 6.611], [6.098, 9.093, 16.826], [7.539, 0.396, 22.459], [7.211, 9.146, 20.645], [4.38, 5.738, 18.298], [1.819, 9.025, 13.992], [0.693, 7.315, 18.7], [9.98, 0.401, 22.408], [4.682, 9.152, 20.449], [3.234, 3.942, 18.75], [1.867, 3.936, 17.31], [0.849, 3.896, 20.934], [2.288, 3.895, 22.461], [4.729, 7.4, 22.407], [8.685, 5.646, 22.034], [8.261, 2.697, 17.43], [7.539, 3.896, 22.463], [1.962, 2.146, 20.646], [9.792, 1.98, 18.377], [7.258, 7.289, 17.209], [0.462, 2.239, 16.718], [6.795, 3.936, 16.916], [3.417, 7.603, 18.1], [2.289, 0.395, 22.46], [8.725, 0.224, 18.082], [8.992, 5.756, 13.618], [2.982, 2.336, 16.8], [7.211, 2.147, 20.647], [3.434, 5.645, 22.035], [3.434, 9.144, 22.034], [6.099, 3.897, 20.936], [1.646, 0.279, 14.857], [9.846, 5.783, 18.386], [9.9, 9.058, 18.2], [1.961, 9.146, 20.646], [3.453, 0.175, 17.928], [5.868, 7.365, 18.829], [8.63, 7.496, 18.73], [0.368, 3.884, 18.811], [0.76, 7.497, 14.884], [5.78, 3.886, 18.76], [5.689, 2.184, 16.725], [8.906, 8.433, 16.465], [4.44, 2.124, 18.288], [0.848, 0.396, 20.935], [8.685, 2.146, 22.036], [9.98, 3.901, 22.404], [9.934, 2.153, 20.45], [8.166, 5.388, 17.448], [7.54, 7.396, 22.46], [0.849, 7.396, 20.932], [8.684, 9.146, 22.035], [2.289, 7.394, 22.458], [9.933, 9.155, 20.449], [9.932, 5.655, 20.449], [4.708, 9.146, 18.333], [1.03, 9.182, 16.997], [5.827, 0.47, 18.815], [1.833, 7.262, 16.628], [1.961, 5.645, 20.646], [1.788, 0.589, 16.804], [6.098, 7.396, 20.934], [0.679, 0.471, 18.757], [6.098, 0.395, 20.934], [3.011, 5.496, 16.732], [7.212, 5.645, 20.648], [9.98, 7.401, 22.405], [0.502, 5.49, 16.758], [3.434, 2.145, 22.036], [4.684, 2.152, 20.452], [4.729, 3.9, 22.407], [4.73, 0.398, 22.406], [4.682, 5.655, 20.451], [7.335, 6.843, 15.148], [6.666, 1.198, 12.542], [3.089, 8.296, 15.362], [5.286, 8.084, 13.971], [5.706, 5.732, 16.822], [9.742, 2.959, 14.406], [9.212, 7.802, 14.406], [7.073, 0.555, 16.864], [4.624, 6.89, 11.857]]}, "run_times": ["melt and quench of 2 cells with the learned potential PET-MAD, 64 runs (153 atoms): 2,117 to 4,718 s each on 4 vCPUs (AMD EPYC, Intel Xeon).", "r²SCAN relaxation, 128 runs (153 atoms): 93 to 873 s each on 16 vCPUs (AMD EPYC, Intel Xeon).", "HSE06 single point, 4 runs (153 atoms): 339 to 853 s each on 16 vCPUs (AMD EPYC, Intel Xeon)."]}